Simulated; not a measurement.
{"formula": "Sc2Mg2Zn", "space_group": "I4/mmm", "property": "magnetic moments under pressure", "method": {"name": "r²SCAN, from cells of slightly less and more volume with the shape and atoms relaxed, at 0 K", "program": "dft", "known_error": "In our tests of r²SCAN on three strongly magnetic metals, the net moment's fall with pressure was within 12% of the measured one in two of them, but three times too small in YFe₂, and in 29 crystals whose d ln m/d ln V was 1 or more, another meta-GGA found no magnetic order in half, and typically differed by a factor of two in the rest."}, "caution": "The crystal's structure or ground state is in some doubt; see the notes after the results.", "values": {"log_moment_slope_with_log_volume": 0.97, "hydrostatic_bulk_modulus_GPa": 54.7}, "structure": {"cell": {"a": 3.342, "c": 19.051}, "sites": [["Sc", "4e", 0, 0, 0.4149], ["Mg", "4e", 0, 0, 0.1991], ["Zn", "2a", 0, 0, 0]], "relaxed_in": "r²SCAN", "starting_structure": "a guess, made by putting other elements into another crystal's structure, and relaxing or resizing it with learned potentials"}, "ground_state": {"method": "r²SCAN", "program": "dft", "energy_above_hull_meV_per_atom": 9, "magnetic_order": "antiferromagnetic"}, "notes_on_the_results": {"notes": ["With 2% less and more volume (steps of 0.02 in ln V), and the shape and atoms relaxed, in the same magnetic order, the pressure changes by +1.14 and −1.05 GPa, which is a bulk modulus of 54.7 GPa. Each 1% of volume changes a by 0.22% and c by 0.57%.", "The integral of the spin density's size, which is 0.15 μB per atom, changes by −1.88% when squeezed and by +1.99% when stretched, so d ln m/d ln V is 0.97.", "The remaining notes are on the crystal's structure and ground state.", "DFT often gives a metal weak moments that the real one lacks, so this one's may not be real."]}, "run_times": {"this_property": ["r²SCAN relaxation in a fixed cell, 7 runs (10 atoms, 484 k-points, spin-polarised): from 8 s (1 step) to 56 s (3 steps) on 16 vCPUs, summing to 3.4 min."]}}